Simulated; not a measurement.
{"step": "SiHI* → SiI* + H*", "face": "PtSi(011)", "about": "Part of a network of reactions for the thermal atomic layer deposition of PtSi on itself. The slab was cut from the crystal at rev-vdW-DF2's lattice (a = 5.657, b = 3.626, c = 5.967 Å), and is 8.2 Å thick, with its lowest 50% of atoms held and Si outermost. In rev-vdW-DF2 it had the lowest surface energy of 37 endings of 9 low-index faces that aren't polar, each in its smallest cell, at chemical potentials midway between those of the film's equilibria with its two neighbouring solids. In rev-vdW-DF2's tests of this slab with Cl, CO and an adatom, a finer k-mesh than the energies' moved an energy of adsorption by up to 0.02 eV (1.4%), and more held layers by 0.11 eV (9.7%), where the percentages are of those energies' mean size.", "method": "Plane-wave PAW DFT in our DFT code. rev-vdW-DF2 made the structures and vibrations, from starts that learned potentials proposed, and r²SCAN+rVV10, optB88-vdW and RPBE are single points on those structures. optB88-vdW is close kin to rev-vdW-DF2, so their agreement shows little, and RPBE has no dispersion, so it binds large fragments too weakly. A star marks what is adsorbed. Each fragment is alone in its cell on a clean face, where a film that grows is crowded and rough. Energies are electronic, with no zero-point energy unless they say so. The slab is Pt48Si48, with its lowest 48 atoms held, in a cell of 1.58 nm² by 25 Å, with a dipole correction. Its k-mesh is 2×2 shifted for structures and 2×2 shifted for energies, which are extrapolated from a Gaussian smearing of 0.2 eV. Each energy had a search for lower electronic states. rev-vdW-DF2's also tested for a magnet, and the other methods have spin only where it found one. Wavenumbers are with the slab held still, so by the reduced mass the stretch of a bond to one of its atoms is too low, by up to about half where that atom is much the lighter. Reactants and products are each at their lowest found, and apart, from runs that aren't among those timed here. Atoms count as bonded within 1.22 times the sum of their covalent radii plus 0.1 Å, and hollows of different stacking aren't told apart.", "search": "The learned potential PET-MAD began 18 scans and 40 guesses with the bonds half made, and refined the lowest, which it also tried at 24 other places. Another learned potential climbed from 32 copies of the lowest tops. DFT tried 3 of the lowest paths, and a lower one may exist. Moves between sites and conformers are taken to be faster than the step. One calculator jumped between all these structures, which is the likely cause of any warning on its trajectory's energy.", "known_errors": ["Against 15 barriers of small molecules on Ru, Rh, Ir and NiAl, derived from measurements (three are those of functionals that match molecular beams, one of them RPBE), the mean absolute error was 0.41 eV (46% of the mean size) in rev-vdW-DF2, 0.50 (55%) in r²SCAN+rVV10, 0.35 (39%) in optB88-vdW and 0.16 (18%) in RPBE. On average rev-vdW-DF2 put the 7 from the gas 0.56 eV (77%) too low, the 5 splittings on the surface 0.29 eV (31%) too low and the 3 recombinations 0.28 eV (22%) too high. In rev-vdW-DF2, 29 differences between them of over 0.2 eV (0.87 on average) were 58% off, and 86% had the right sign. So rev-vdW-DF2 missed our pass mark (0.2 eV and 25%, with differences under 50% off and 85% right in sign). RPBE met it. Trends between faces are barely tested. No measured case had a halogen, a precursor or a large ligand, or was on Mo or a silicide.", "A random 162 steps were searched again on PET-MAD alone, about three times as hard and from another seed. In rev-vdW-DF2 its top was over 0.1 eV lower (about 14% of a typical barrier) in 24, and that much higher in 11. Only 10 of the lower ones were converged saddles that lead to the products, and those were at most 0.5 eV lower.", "As a test of the program alone, VASP made r²SCAN+rVV10 single points on the same structures for 1099 steps of smaller fragments without spin. Its barriers differed from our DFT code's by a mean 0.004 eV (0.6% of their mean size), and by at most 0.03."], "outcome": "The top is a saddle that was converged on DFT's forces, with a negative curvature along its mode. DFT relaxations from its two sides gave the structures before and after it. Those could stop at 0.05 eV/Å, so either may be a shelf and no true minimum.", "top_above_the_reactants_eV": {"rev-vdW-DF2": 0.37, "r²SCAN+rVV10": 0.39, "optB88-vdW": 0.43, "RPBE": 0.45, "range": "0.08 eV, 20% of their mean size (0.06 eV without RPBE)"}, "reaction_energy_eV": {"rev-vdW-DF2": -0.49, "r²SCAN+rVV10": -0.61, "optB88-vdW": -0.45, "RPBE": -0.52, "range": "0.16 eV, 31% of their mean size (0.16 eV without RPBE)", "signs": "agree"}, "rates": {"about": "By transition-state theory, at kT/h over the highest in free energy of the top and the two sides, with no tunnelling, diffusion or count of equivalent paths. Where two fragments meet, a constant is per site, and is to be multiplied by both coverages. The adsorbate's atoms vibrate harmonically on a rigid slab, with imaginary modes and those under 50 cm⁻¹ raised to that, which understates the entropy of what is loosely bound.", "°C": [200, 300, 400], "forward": {"rev-vdW-DF2_zero_point_change_to_the_top_eV": -0.06, "rev-vdW-DF2_prefactor_over_the_top_at_300_°C_per_s": "7.0e+12", "log10_rate_constant_per_s": {"rev-vdW-DF2": [9.4, 10.1, 10.5], "r²SCAN+rVV10": [9.2, 9.9, 10.4], "optB88-vdW": [8.9, 9.6, 10.1], "RPBE": [8.6, 9.4, 9.9], "range": [0.8, 0.7, 0.6], "range_without_RPBE": [0.5, 0.5, 0.4]}}, "backward": {"rev-vdW-DF2_zero_point_change_to_the_top_eV": -0.06, "rev-vdW-DF2_prefactor_over_the_top_at_300_°C_per_s": "9.3e+12", "log10_rate_constant_per_s": {"rev-vdW-DF2": [4.3, 5.8, 6.9], "r²SCAN+rVV10": [2.9, 4.7, 5.9], "optB88-vdW": [4.2, 5.7, 6.9], "RPBE": [3.1, 4.9, 6.1], "range": [1.4, 1.1, 1.0], "range_without_RPBE": [1.4, 1.1, 1.0]}}}, "in_rev-vdW-DF2": {"apart": {"SiHI*": "Si to 2 Pt and 1 Si", "H*": "H to 1 Si", "SiI*": "Si to 2 Pt and 1 Si"}, "along_the_path": {"before": {"eV_against_the_top_on_the_structures_mesh": -0.21, "parting_Si1–H2_Å": 1.5, "bonded": "Si to 2 Pt"}, "top": {"eV_against_the_top_on_the_structures_mesh": 0.0, "parting_Si1–H2_Å": 2.19, "bonded": "Si to 2 Pt; H to 1 Si"}, "after": {"eV_against_the_top_on_the_structures_mesh": -0.49, "parting_Si1–H2_Å": 2.74, "bonded": "Si to 2 Pt; H to 1 Si; I to 1 Si"}}, "at_the_top": {"bonds_to_the_slab_Å": {"Si1–Pt(s)": [2.39, 2.4], "H2–Si(s)": [1.56]}, "own_bonds_Å": {"Si1–I3": 2.5}, "bader_charge_e": 0.05, "bader_charges_e": {"Si1": 1.02, "H2": -0.58, "I3": -0.38}, "work_function_eV": {"clean": 5.07, "with_it": 4.98}, "d_band_centre_of_the_bonded_atoms_when_clean_eV": -3.4, "largest_move_of_a_slab_atom_Å": 0.21, "wavenumbers_cm-1": "224i 19 26 85 197 274 384 626 1719", "structure_Å": "Si1 0.00 0.00 0.91; H2 -2.09 -0.52 1.29; I3 0.50 1.41 2.91; Pt(s) -0.76 1.02 -1.12; Pt(s) 1.30 -1.13 -0.76; Si(s) -2.74 -0.26 -0.10"}}, "run_times": ["a search for a fragment's poses with the learned potential PET-MAD (99 atoms): 207 s on 16 vCPUs (AMD EPYC).", "a search for a step's saddles with the learned potential PET-MAD (99 atoms): 1,214 s on 16 vCPUs (Intel Xeon).", "rev-vdW-DF2 search for a saddle and its ends in our DFT code, with the learned potential PET-MAD choosing the steps (99 atoms): 1,123 s on 16 vCPUs (AMD EPYC).", "rev-vdW-DF2 relaxation of a slab in our DFT code (96 atoms): 43 s on 16 vCPUs (AMD EPYC).", "rev-vdW-DF2 single point on a slab in our DFT code, with a search for lower electronic states, 3 runs (96 to 99 atoms): 25 to 482 s each on 16 vCPUs (AMD EPYC).", "r²SCAN+rVV10 single point on a slab in our DFT code, with a search for lower electronic states, 2 runs (96 to 99 atoms): 137 to 162 s each on 16 vCPUs (AMD EPYC).", "optB88-vdW single point on a slab in our DFT code, with a search for lower electronic states, 2 runs (96 to 99 atoms): 42 s each on 16 vCPUs (AMD EPYC).", "RPBE single point on a slab in our DFT code, with a search for lower electronic states, 2 runs (96 to 99 atoms): 25 to 28 s each on 16 vCPUs (AMD EPYC).", "searches for saddles and their ends with a learned potential, and not DFT (99 atoms): 16 s on one shared H100.", "rev-vdW-DF2 force constants of an adsorbate by finite differences in our DFT code (99 atoms): 535 s on 16 vCPUs (Intel Xeon)."]}